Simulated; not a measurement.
{"formula": "Rb3PuBr6", "space_group": "P2_1/c", "property": "orbital make-up of the electronic states", "method": {"name": "r²SCAN+U (U = 1 eV on Pu), with Löwdin's projections of the states", "program": "dft", "known_error": "We haven't tested it with a U on an f shell, and without a U another choice of orbitals often changes a share by 10 to 60% of itself, and typically moves a centre by 0.1 eV, or by 0.3 for an early metal's d and 0.7 for a metal's p."}, "notes": ["The DFT code projects the states on free atoms' orbitals, made orthogonal by Löwdin's method, and our own script averages over energy, so counts and shares are approximate.", "A shell's centre is the mean energy of the middle 80% of its filled states, over all its element's atoms, and its marks are the means around their 10% and 90% points. Its count includes its share of the bonds, so a formally empty shell has one too.", "Energies are from the valence-band top, and states are counted down to −12 eV, or −17 for Rb 4p, Pu 6d and Br 4p. A shell may have gaps between its marks, so its centre is a mean and needn't be a level. Weight in a distant band can pull a mark far out, and the centre too.", "The U lowers the filled states of the shell that it acts on and raises the empty ones, so these figures depend on its size.", "In reality the 5f states of Pu are much changed by spin–orbit coupling and by correlation, which are left out, so their figures are only a rough guide.", "The shares of the highest filled and the lowest empty state are means over any states that are degenerate with them. Those within 0.3 eV can differ, since a flatter band nearby can outweigh that state.", "The rest of the states lies in shells that aren't named, such as most elements' outer s, or in no orbital, as between the atoms. Most metals' empty p shells aren't projected on, so their neighbours' counts and shares take in part of that weight.", "The d shell of Pu is wide enough to take in part of the neighbours' states, so its weight in the filled states can be too high.", "These states are calculated without spin–orbit coupling, which would split Br 4p and Rb 4p.", "The remaining notes are on the crystal's structure and ground state.", "With spin–orbit coupling a gap in r²SCAN+U is usually too narrow, so it needn't be nearer the real one than the gap without.", "r²SCAN+U can choose the wrong magnetic order, or give one to a crystal that really has none."], "caution": "The crystal's structure or ground state is in some doubt; see the notes after the results.", "structure": {"cell": {"a": 8.056, "b": 8.74, "c": 13.819, "beta": 123.28}, "sites": [["Rb", "2a", 0, 0, 0], ["Rb", "4e", 0.2105, 0.0807, 0.743], ["Pu", "2d", 0.5, 0, 0.5], ["Br", "4e", 0.1532, 0.1747, 0.4454], ["Br", "4e", 0.2624, 0.7237, 0.4245], ["Br", "4e", 0.402, 0.0578, 0.2694]], "relaxed_in": "r²SCAN+U (U = 1 eV on Pu)", "starting_structure": "a calculated one from the Alexandria database"}, "values": {"filled_shells": {"Rb 4p": {"electrons_per_atom": 6.0, "centre_eV": -10.07, "lower_mark_eV": -10.1, "upper_mark_eV": -10.0}, "Pu 6d": {"electrons_per_atom": 1.9, "centre_eV": null, "lower_mark_eV": null, "upper_mark_eV": -2.1}, "Pu 5f": {"electrons_per_atom": 5.2, "centre_eV": -0.56, "lower_mark_eV": -1.9, "upper_mark_eV": 0.0}, "Br 4p": {"electrons_per_atom": 5.5, "centre_eV": -1.89, "lower_mark_eV": -2.7, "upper_mark_eV": -1.3}}, "shares_within_0.3_eV_of_the_valence_band_top_percent": {"Pu 5f": 88, "Br 4p": 11, "the rest": 1}, "shares_within_0.3_eV_of_the_conduction_band_bottom_percent": {"Pu 5f": 92, "Br 4p": 6, "the rest": 1}, "shares_of_the_highest_filled_state_percent": {"Pu 5f": 99}, "shares_of_the_lowest_empty_state_percent": {"Pu 5f": 93, "Br 4p": 5, "the rest": 2}, "other_spins_edge_below_the_valence_band_top_eV": 1.16, "other_spins_edge_above_the_conduction_band_bottom_eV": 1.71, "top_and_bottom_have_opposite_spins": false}, "ground_state": {"method": "r²SCAN+U", "program": "dft", "energy_above_hull_meV_per_atom": 14, "magnetic_order": "ferromagnetic", "kind_of_order_is_decided_in_this_method": false}, "notes_on_the_results": {"notes": ["Part of Pu 6d lies far down, among the s bands, which pull its lower mark down to −14.1 eV, and can pull its centre too, which comes out at −4.50 eV, so neither is given as a value.", "The highest energy at which Rb 4p holds most of the states is −9.96 eV, and the next band begins 6.70 eV above that.", "The remaining notes are on the crystal's structure and ground state.", "The ground state's moments on plutonium are the spins alone, without the orbital moments that spin–orbit coupling brings. The real moments on plutonium, and their order, may be quite different, or they may vanish.", "The magnetic order is undecided, since the lowest states are too close to rank with confidence. The spins lie 8.1 Å or more apart and hardly couple, so they would be paramagnetic at all but the lowest temperatures.", "The electrons with a U may settle in several states, and this is the lowest that a search found in this cell."]}, "run_times": {"this_property": ["r²SCAN+U single point with density of states (20 atoms, 3×3×3 k-mesh, 245-point k-mesh for the density of states, spin-polarised): 1.9 min on 16 vCPUs (AMD EPYC)."]}}